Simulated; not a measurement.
{"formula": "CuCl2", "space_group": "C2/m", "property": "relaxed structure and ground state", "method": {"name": "vdW-DF-cx", "program": "VASP 6.6.1", "in_general": "The crystal is relaxed with density functional theory in VASP, a plane-wave PAW code, using vdW-DF-cx, a nonlocal van der Waals functional, with spin. DFT starts from a learned potential's guess (PET-MAD or PET-OMat) where that lies near the starting structure, and from the starting structure too where the guess goes far. A few collinear magnetic orders are tried wherever a moment survives, and the relaxation keeps the starting symmetry unless such an order lowers it. All this is at 0 K, for perfectly ordered crystals, without zero-point energy, spin–orbit coupling or a Hubbard U. VASP gives the energies, forces and stresses, and our own optimiser moves the atoms and the cell, with the stress corrected for the finite cutoff."}, "structure": {"cell": {"a": 6.814, "b": 3.282, "c": 6.679, "beta": 120.16}, "sites": [["Cu", "2a", 0, 0, 0], ["Cl", "4i", 0.2693, 0, 0.7636]], "relaxed_in": "vdW-DF-cx", "starting_structure": "a measured one from the Crystallography Open Database", "before_relaxation": {"space_group": "C2/m", "cell": {"a": 6.904, "b": 3.299, "c": 6.635, "beta": 119.5}, "sites": [["Cu", "2a", 0, 0, 0], ["Cl", "4i", 0.2754, 0, 0.7706]]}}, "values": {"volume_Å3_per_atom": 21.52, "density_g_per_cm3": 3.46, "formation_energy_eV_per_atom": -0.633, "band_gap_eV": 0.42, "least_direct_gap_eV": 0.52, "magnetic_order": "antiferromagnetic", "net_spin_moment_μB_per_formula_unit": 0.0, "largest_atomic_spin_moment_μB": 0.46}, "measured": ["Measured at an unlisted temperature: a = 6.904 Å, b = 3.299 Å, c = 6.635 Å and β = 119.50° (Burns and Hawthorne, American Mineralogist 78, 187, 1993; COD 9001506). The relaxed volume is 1.8% smaller. In the measured cell, the relaxed fractional coordinates put every atom within 0.05 Å of its measured place."], "notes_on_the_results": {"notes": ["Relaxed CuCl₂: space group C2/m, 3 atoms in the primitive cell, 21.52 Å³ per atom, 3.46 g/cm³", "Neighbours: Cu has 6 Cl (4 at 2.27 and 2 at 2.96 Å). Cl has 3 Cu (2 at 2.27 and 1 at 2.96 Å, the nearest two 92° apart). The shortest Cu–Cu distance is 3.28 Å.", "The strongest bonds, judged by their lengths, form chains, and the shortest contact between those is Cu–Cl at 2.96 Å.", "Formation energy: −0.633 eV per atom, from fcc Cu (space group Fm-3m) and Cl₂ molecules.", "Magnetism: antiferromagnetic, with no net moment. Spins are opposed in half of the Cu–Cu pairs at 3.28 Å and in 3/4 at 3.78 Å. The moments within atomic spheres, whose radii are about 0.4 of each atom's shortest bond and so grow with it, are Cu ±0.46; Cl ±0.16 and 0.00 μB.", "This is the lowest state found from ten collinear starts. On the structure relaxed from parallel spins, rougher runs with fewer k-points give the states these energies in meV per Cu, by the share of Cu–Cu pairs that are opposed: this order (half at 3.31 Å, 3/4 at 3.77 Å and 1/4 at 6.02 Å), −27; half at 3.31 Å, 1/4 at 3.77 Å and 1/4 at 6.02 Å, −27; half at 3.31 Å, 3/4 at 3.77 Å and 3/4 at 6.02 Å, −27; none at 3.31 Å, none at 3.77 Å and all at 6.02 Å, −8.7; parallel, 0; all at 3.31 Å, half at 3.77 Å and half at 6.02 Å, +6.5. With each relaxed and with the full k-points, this state lies 31 meV per Cu below parallel spins. The list leaves out further states, from −8.1 up. In the list, the state at 0 is a metal.", "This order strains the crystal by up to 0.4% and shifts atoms by up to 0.02 Å, which is averaged out in the structure above.", "Band gap (vdW-DF-cx): 0.42 eV, indirect. The least direct gap is 0.52 eV. That is in the zone of the magnetic cell, which is 4 times as large as the crystal's primitive cell and folds its bands."]}, "run_times": {"this_calculation": ["VASP, vdW-DF-cx single point, 17 runs (light settings): from 14 s (3 atoms, 240 k-points) to 2.8 min (12 atoms, 64 k-points, spin-polarised) on 16 vCPUs, summing to 18 min.", "The learned potential PET-OMat, finite-difference Hessian to precondition DFT's relaxation, 6 runs: from 5 s (3 atoms) to 9 s (6 atoms) on 4 vCPUs, summing to 40 s.", "VASP, vdW-DF-cx relaxation, 6 runs (spin-polarised): from 1.9 min (3 atoms, 144 k-points, 4 steps) to 14 min (12 atoms, 144 k-points, 3 steps) on 16 vCPUs (AMD EPYC), summing to 47 min.", "VASP, vdW-DF-cx single point with band energies (12 atoms, 144 k-points, bands at 512 k-points, spin-polarised): 15 min on 16 vCPUs (AMD EPYC).", "Together these used 22 vCPU-hours."]}}